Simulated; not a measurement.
{"formula": "Ti3SnCN", "space_group": "P-3m1", "property": "relaxed structure and formation energy", "method": {"name": "r²SCAN", "program": "dft", "known_error": "On alloys and other crystals with few anions or none in our tests, it missed measured formation enthalpies by 0.05 eV per atom and volumes by 1.5% on average. Its competing phases and elements may have used any of our builds. Put on one zero, their energies agreed within 0.13 meV per atom in nine of ten, but about one magnetic run in fifty ended in another state."}, "notes": ["A learned potential took the relaxation's first steps, and DFT finished it. No distortion of lower symmetry was looked for, except any that an order of spins or orbitals brings, so the crystal may be unstable against one.", "The values with spin–orbit coupling rest on a further run, with no atom moved. All the others leave it out.", "The hull is built from a list of measured and predicted phases of these elements, in the same method. Most of those were relaxed by a learned potential and then loosely by DFT, which in a few left the potential's cell as it was.", "In our tests the cohesive energies of 22 transition metals missed by 0.4 eV per atom on average, and a compound carries its elements' errors in proportion.", "The states at the Fermi level are averaged over about 0.1 eV.", "A label such as Ti1 counts that element's sites, in the structure's order.", "Our list of phases has no other structure of this formula, so none was compared."], "structure": {"cell": {"a": 3.107, "c": 18.59}, "sites": [["Ti", "1a", 0, 0, 0], ["Ti", "1b", 0, 0, 0.5], ["Ti", "2d", "1/3", "2/3", 0.1232], ["Ti", "2d", "1/3", "2/3", 0.3739], ["Sn", "2c", 0, 0, 0.2481], ["C", "2d", "1/3", "2/3", 0.5689], ["N", "2d", "1/3", "2/3", 0.934]], "relaxed_in": "r²SCAN", "before_relaxation": {"source": "a calculated one from the Open Quantum Materials Database", "space_group": "P-3m1", "cell": {"a": 3.114, "c": 18.597}, "sites": [["Ti", "1a", 0, 0, 0], ["Ti", "1b", 0, 0, 0.5], ["Ti", "2d", "1/3", "2/3", 0.1232], ["Ti", "2d", "1/3", "2/3", 0.3741], ["Sn", "2c", 0, 0, 0.2483], ["C", "2d", "1/3", "2/3", 0.5685], ["N", "2d", "1/3", "2/3", 0.9339]]}}, "values": {"formation_energy_eV_per_atom": -1.144, "energy_above_hull_meV_per_atom": 38, "cohesive_energy_eV_per_atom": 6.1, "band_gap_eV": 0.0, "states_at_fermi_level_per_eV_per_atom": 0.46, "unenhanced_sommerfeld_coefficient_mJ_per_K2_per_mol_of_atoms": 1.09, "density_g_per_cm3": 6.16, "volume_Å3_per_atom": 12.95, "magnetic_order": "none", "formation_energy_with_spin_orbit_eV_per_atom": -1.144, "band_gap_with_spin_orbit_eV": 0.0, "states_at_fermi_level_with_spin_orbit_per_eV_per_atom": 0.46, "dimensions_of_bonding": 3, "is_polar": false, "nearest_neighbours_Å": {"Ti–C": 2.09, "Ti–N": 2.09, "Ti–Sn": 2.93}, "neighbours": {"Ti1": "6 N at 2.17 Å and 12 Ti (6 at 2.91 and 6 at 3.11 Å) [TiN₆ octahedron]", "Ti2": "6 C at 2.20 Å and 12 Ti (6 at 2.95 and 6 at 3.11 Å) [TiC₆ octahedron]", "Ti3": "3 N at 2.09 Å, 9 Ti (3 at 2.91 and 6 at 3.11 Å) and 3 Sn at 2.93 Å", "Ti4": "3 C at 2.09 Å, 3 Sn at 2.95 Å and 9 Ti (3 at 2.95 and 6 at 3.11 Å)", "Sn": "6 Ti (3 at 2.93 and 3 at 2.95 Å) and 6 Sn at 3.11 Å [anticuboctahedron]", "C": "6 Ti (3 at 2.09 and 3 at 2.20 Å) [CTi₆ octahedron, angles 87 to 96°]", "N": "6 Ti (3 at 2.09 and 3 at 2.17 Å) [NTi₆ octahedron, angles 86 to 96°]"}, "lowest_mixture_of_other_formulas": [{"formula": "Ti2SnC", "space_group": "P6_3/mmc", "share_of_atoms": 0.6, "formation_energy_eV_per_atom": -0.8, "structure_is_from": "the Materials Project"}, {"formula": "Ti6CN5", "space_group": "C2/m", "share_of_atoms": 0.2, "formation_energy_eV_per_atom": -1.805, "structure_is_from": "Alexandria"}, {"formula": "Ti6N5", "space_group": "C2/m", "share_of_atoms": 0.183, "formation_energy_eV_per_atom": -1.854, "structure_is_from": "Alexandria"}, {"formula": "Sn", "share_of_atoms": 0.017}], "energy_above_that_mixture_meV_per_atom": 38}, "notes_on_the_results": {"notes": ["Through its 0 to 6 C and 0 to 6 N, each Ti shares edges with 3 to 12 Ti, and corners with 6 to 9 Ti (Ti–N/C–Ti 96 to 176°). That count leaves out Sn.", "The formation energy is relative to ω-Ti (lower in r²SCAN than its usual form), grey Sn, graphite and N₂ molecules.", "No lower state came from starting with parallel or opposed spins."]}, "run_times": {"relaxation_and_ground_state": ["The learned potential PET-MAD, first guess at the structure, which DFT may not use (12 atoms): 11 s on 4 vCPUs (Intel Xeon).", "r²SCAN single point, 8 runs (12 atoms): from 9 s (242 k-points, light settings) to 22 s (242 k-points, spin-polarised, light settings) on 4 vCPUs (AMD EPYC), summing to 1.9 min.", "r²SCAN single point, 3 runs (24 atoms, spin-polarised, light settings): from 8 s (121 k-points) to 23 s (144 k-points) on 16 vCPUs (AMD EPYC), summing to 50 s.", "r²SCAN relaxation, 2 runs (12 atoms, 5 steps): 10 s (288 k-points) and 11 s (729 k-points) on 16 vCPUs (AMD EPYC).", "r²SCAN single point with band energies (12 atoms, 441 k-points, bands at 192 k-points): 9 s on 16 vCPUs (AMD EPYC).", "r²SCAN single point with density of states (12 atoms, 144 k-points, 1,152-point k-mesh for the density of states): 12 s on 16 vCPUs (AMD EPYC).", "r²SCAN+SOC single point with density of states (12 atoms, 144 k-points, 1,152-point k-mesh for the density of states): 20 s on 16 vCPUs (AMD EPYC).", "Together these used 38 vCPU-minutes."]}}